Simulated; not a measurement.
{"formula": "Ba2MnSi2O7Cl", "space_group": "P4bm", "property": "magnetic ground state among collinear orders", "method": {"name": "r²SCAN+U (U = 1.7 eV on Mn)", "program": "dft", "known_error": "On oxides and halides with a U in our tests, it told rightly whether a magnet has a net moment or is an antiferromagnet in 158 of 184, missed measured ordered moments by 0.3 μB on average, and gave an order to 10 of 11 that really have none. Its competing phases and elements may have used any of our builds. Put on one zero, their energies agreed within 0.13 meV per atom in nine of ten, but about one magnetic run in fifty ended in another state."}, "notes": ["The moments are spins alone, and a site's is that within a sphere whose radius is about 0.4 of its atom's shortest bond.", "In our tests on oxides, the gap in r²SCAN with a U missed measured ones by 0.5 eV on average, and was about as often too wide as too narrow."], "caution": "Some of these results are doubtful; see the notes after them.", "values": {"magnetic_order": "antiferromagnetic", "kind_of_order_is_decided_in_this_method": true, "net_moment_μB_per_formula_unit": 0.0, "site_moments_μB": {"Mn": [3.28, -3.28]}, "list_of_orders": [{"order": "the ground state's order (spins opposed in all of the Mn–Mn pairs at 5.43 Å and all at 6.02 Å)", "energy_meV_per_magnetic_atom": -31}, {"order": "spins opposed in all of the Mn–Mn pairs at 5.43 Å and half at 6.02 Å", "energy_meV_per_magnetic_atom": -30}, {"order": "spins opposed in all of the Mn–Mn pairs at 5.43 Å and none at 6.02 Å", "energy_meV_per_magnetic_atom": -30}, {"order": "spins opposed in none of the Mn–Mn pairs at 5.43 Å and all at 6.02 Å", "energy_meV_per_magnetic_atom": -0.4}, {"order": "parallel spins", "energy_meV_per_magnetic_atom": 0}]}, "structure": {"cell": {"a": 8.519, "c": 5.428}, "sites": [["Ba", "4c", 0.1699, 0.6699, 0], ["Mn", "2a", 0, 0, 0.3813], ["Si", "4c", 0.3703, 0.8703, 0.4778], ["O", "2b", 0.5, 0, 0.3693], ["O", "4c", 0.3703, 0.8703, 0.7712], ["O", "8d", 0.0791, 0.2074, 0.3415], ["Cl", "2a", 0, 0, 0.8513]], "relaxed_in": "r²SCAN+U (U = 1.7 eV on Mn)", "starting_structure": "a measured one from the Crystallography Open Database"}, "ground_state": {"method": "r²SCAN+U", "program": "dft", "energy_above_hull_meV_per_atom": 0}, "notes_on_the_results": {"notes": ["By their coarse meshes of k-points, the list's energies can be several meV off.", "Spins are opposed in all of the Mn–Mn pairs at 5.43 Å and in all at 6.02 Å. The pairs that Cl bridges at over 140° are Mn–Cl–Mn at 5.43 Å (180°), all opposed.", "This is the lowest state found from six collinear starts. The list's distances and energies, per Mn, are from rougher runs with fewer k-points, on the structure relaxed from parallel spins. With the full k-points, and relaxed only where that promised a gain, this state lies 31 meV per Mn below parallel spins. Relaxing this order promised next to no gain, so its structure is the one to which the parallel start relaxed. In rougher runs, whose k-points may differ, another magnetic order lies only 0.5 meV per Mn above the one that is given, and has a gap in r²SCAN+U that is about 0.5 eV narrower. The list leaves out further states, from −0.3 up.", "The electrons with a U may settle in several states, and this is the lowest that a search found in this cell."]}}